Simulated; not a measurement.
{"formula": "Ba6Au3Br2", "space_group": "C2/m", "property": "plasma frequency and Fermi velocity", "method": {"name": "r²SCAN", "program": "The DFT code and BoltzTraP2 26.3.1", "known_error": "In our tests on 28 metals, its plasma frequencies missed the measured ones by 13% in the median and were mostly too high, most of all in the magnets Fe and FeSn, at 1.7 and 2.6 times the measured."}, "notes": ["BoltzTraP2 interpolated the bands from 1025 irreducible k-points. The sums over the Fermi surface are at 300 K, without spin–orbit coupling. The plasma frequency is Drude's, unscreened. All electrons are taken to have one mean free path λ, which isn't calculated. Correlations that make electrons heavier are left out."], "values": {"plasma_frequency_eV": 1.51, "rms_fermi_velocity_1e5_m_per_s": 2.59, "resistivity_times_mean_free_path_1e-16_ohm_m2": 58.5, "lowest_plasma_frequency_eV": 1.29, "highest_plasma_frequency_eV": 1.75, "resistivity_times_mean_free_path_along_best_axis_1e-16_ohm_m2": 43.1, "resistivity_times_mean_free_path_along_worst_axis_1e-16_ohm_m2": 80.0}, "structure": {"cell": {"a": 8.18, "b": 14.187, "c": 8.471, "beta": 108.98}, "sites": [["Ba", "4i", 0.2595, 0, 0.7765], ["Ba", "8j", 0.2438, 0.166, 0.2277], ["Au", "2a", 0, 0, 0], ["Au", "4g", 0, 0.3307, 0], ["Br", "4h", 0, 0.1658, 0.5]], "relaxed_in": "r²SCAN", "starting_structure": "a calculated one from the Alexandria database"}, "ground_state": {"method": "r²SCAN", "program": "dft", "energy_above_hull_meV_per_atom": 15, "magnetic_order": "none"}, "notes_on_the_results": {"notes": ["The plasma frequency is 1.75 eV at 9° from the normal to the ab plane, 1.44 at 9° from a and 1.29 along b, with a root mean square of 1.51. On their own k-mesh, these sums have 0.55 states per eV and atom at the Fermi level.", "The resistivity times λ is 43.1 × 10⁻¹⁶ Ω m² at 6° from the normal to the ab plane, 64.3 at 6° from a and 80.0 along b, with a harmonic mean of 58.5."]}, "run_times": {"this_property": ["r²SCAN single point with band energies, 7 runs (11 atoms, 96 k-points): from 17 s (bands at 398 k-points) to 96 s (bands at 1,025 k-points) on 16 vCPUs, summing to 4.8 min.", "BoltzTraP2, band interpolation and Boltzmann transport, 4 runs (11 atoms, 6 bands): from 3 s (55 irreducible k-points) to 6 s (1,025 irreducible k-points) on 4 vCPUs (AMD EPYC), summing to 15 s.", "Together these used 77 vCPU-minutes."]}}